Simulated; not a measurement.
{"formula": "C12H7ClFN3", "space_group": "P-1", "property": "band gap", "method": {"name": "HSE06, without phonons or spin–orbit coupling, but for the values that name the coupling", "program": "dft", "known_error": ""}, "notes": ["Coordinates of k are in the reciprocal axes of the conventional cell."], "values": {"band_gap_eV": 3.27, "gap_type": "direct", "valence_top_at": "zone-boundary point k = (0.5, −0.5, 0)", "conduction_bottom_at": "zone-boundary point k = (0.5, −0.5, 0)", "least_direct_gap_eV": 3.27, "band_gap_with_spin_orbit_eV": 3.27}, "structure": {"cell": {"a": 5.546, "b": 7.409, "c": 12.956, "alpha": 106.97, "beta": 89.47, "gamma": 101.39}, "sites": [["C", "2i", 0.0359, 0.2393, 0.114], ["C", "2i", 0.0616, 0.324, 0.7881], ["C", "2i", 0.0652, 0.836, 0.6127], ["C", "2i", 0.0791, 0.2382, 0.2244], ["C", "2i", 0.1091, 0.8383, 0.7184], ["C", "2i", 0.1194, 0.3032, 0.9648], ["C", "2i", 0.1692, 0.2429, 0.4343], ["C", "2i", 0.1839, 0.7715, 0.2099], ["C", "2i", 0.1823, 0.8306, 0.9496], ["C", "2i", 0.2158, 0.3619, 0.8772], ["C", "2i", 0.3142, 0.3155, 0.2751], ["C", "2i", 0.361, 0.3186, 0.3805], ["H", "2i", 0.1217, 0.3651, 0.7171], ["H", "2i", 0.2078, 0.8964, 0.5675], ["H", "2i", 0.2914, 0.9028, 0.7567], ["H", "2i", 0.3636, 0.9004, 0.9354], ["H", "2i", 0.4061, 0.4378, 0.8831], ["H", "2i", 0.4607, 0.3723, 0.2304], ["H", "2i", 0.5427, 0.3756, 0.4199], ["N", "2i", 0.1288, 0.7902, 0.0442], ["N", "2i", 0.2193, 0.3208, 0.0607], ["N", "2i", 0.2845, 0.8304, 0.1305], ["Cl", "2i", 0.3782, 0.8138, 0.3218], ["F", "2i", 0.2149, 0.2426, 0.5368]], "relaxed_in": "r²SCAN+rVV10", "starting_structure": "a measured one from the Crystallography Open Database"}, "ground_state": {"method": "r²SCAN+rVV10", "program": "dft", "energy_above_hull_meV_per_atom": 350, "band_gap_eV": 2.63, "magnetic_order": "none"}, "notes_on_the_results": {"notes": ["The conduction bands are as low at the zone-boundary point k = (0.5, −0.5, 0.5), to within 0.01 eV.", "Spin–orbit coupling doesn't change the gap in r²SCAN on this structure, and so is taken not to change HSE06's.", "The remaining notes are on the crystal's structure and ground state.", "Its volume ends 7% smaller than in the measured structure from which it began. The calculation leaves out thermal and zero-point expansion."]}, "run_times": {"this_property": ["HSE06 single point with band energies (48 atoms, 24 k-points, bands at 5 k-points): 42 s on 32 vCPUs (Intel Xeon).", "r²SCAN single point, 2 runs (48 atoms): 9 s (24 k-points) and 18 s (100 k-points) on 16 vCPUs (AMD EPYC).", "r²SCAN single point with band energies, 2 runs (48 atoms, 24 k-points): 12 s (bands at 38 k-points) and 19 s (bands at 111 k-points) on 16 vCPUs.", "r²SCAN+SOC single point with band energies (48 atoms, 24 k-points, with a search for the band edges over many further k-points): 40 s on 16 vCPUs (Intel Xeon).", "Together these used 49 vCPU-minutes.", "Of these, the runs added for a study of the band edges with spin–orbit coupling (methods run: r²SCAN, r²SCAN+SOC) used 26 vCPU-minutes.", "A calculation may also rest on runs that weren't added for it."]}}